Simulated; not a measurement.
{"formula": "MnNiIrAl", "space_group": "F-43m", "property": "magnetic moments under pressure", "method": {"name": "r²SCAN, from cells of slightly less and more volume with the shape and atoms relaxed, at 0 K", "program": "dft", "known_error": "In our tests of r²SCAN on three strongly magnetic metals, the net moment's fall with pressure was within 12% of the measured one in two of them, but three times too small in YFe₂, and in 29 crystals whose d ln m/d ln V was 1 or more, another meta-GGA found no magnetic order in half, and typically differed by a factor of two in the rest."}, "notes": ["The values leave out spin–orbit coupling.", "The remaining notes are on the crystal's structure and ground state.", "r²SCAN can give a metal moments that are too large, or that the real one lacks, and can choose the wrong order."], "values": {"log_moment_slope_with_log_volume": 0.32, "hydrostatic_bulk_modulus_GPa": 199}, "structure": {"cell": {"a": 5.936}, "sites": [["Mn", "4a", 0, 0, 0], ["Ni", "4c", 0.25, 0.25, 0.25], ["Ir", "4d", 0.75, 0.75, 0.75], ["Al", "4b", 0.5, 0.5, 0.5]], "relaxed_in": "r²SCAN", "starting_structure": "a calculated one from the Alexandria database"}, "ground_state": {"method": "r²SCAN", "program": "dft", "energy_above_hull_meV_per_atom": 12, "magnetic_order": "ferromagnetic"}, "notes_on_the_results": {"notes": ["With 2% less and more volume (steps of 0.02 in ln V), and the shape and atoms relaxed, in the same magnetic order, the pressure changes by +4.15 and −3.80 GPa, which is a bulk modulus of 199 GPa.", "The integral of the spin density's size, which is 1.36 μB per atom, changes by −0.69% when squeezed and by +0.59% when stretched, so d ln m/d ln V is 0.32. The net moment changes by −0.016 and +0.009 μB per formula unit."]}, "run_times": {"this_property": ["r²SCAN relaxation in a fixed cell, 3 runs (4 atoms, 16×16×16 k-mesh, spin-polarised, 1 step): 9 to 10 s each on 16 vCPUs (Intel Xeon), summing to 29 s."]}}